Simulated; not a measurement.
{"formula": "MgRu2O6", "space_group": "P4_2/mnm", "property": "magnetocrystalline anisotropy and orbital moments", "method": {"name": "r²SCAN with spin–orbit coupling, in the projected form, by second variation, without the spins' canting", "program": "dft", "known_error": "On insulators with first-row d³ or high-spin d⁵ ions in our tests, it missed the measured anisotropy by up to 0.35 meV per magnetic atom. On eight of those in the DFT code, second variation missed by up to 0.13 meV, which was half of that crystal's measured value, and gave the wrong sign for one with a tiny anisotropy. r²SCAN has no unique form for spins that can tilt. On 60 random magnets with small cells, in the DFT code but with older PAW data and coarser k-meshes, the spin–orbit part in its multicollinear form, which we trust less, differed from the projected form's by a median of 21%, and had the other sign for 6."}, "notes": ["With 4d and 5d ions we have set three insulators against measurements, whose sizes are uncertain by a factor of two or three. For SrRu₂O₆ and NaOsO₃ r²SCAN gave the measured easy axis, but a smaller size, by up to about five times, or fifteen with canting left out. For (NH₄)₂ReF₆, with rubidium standing in for its ammonium, it gave about twice the size that a powder's susceptibility suggests, and the other sign.", "The anisotropy is for 0 K, and includes the dipolar energy. We haven't tested the orbital moments against measurements.", "An element's sites are numbered as they come in the structure.", "The remaining notes are on the crystal's structure and ground state.", "r²SCAN can choose the wrong magnetic order, or give one to a crystal that really has none."], "caution": "The crystal's structure or ground state is in some doubt; see the notes after the results.", "structure": {"cell": {"a": 4.603, "c": 9.025}, "sites": [["Mg", "2a", 0, 0, 0], ["Ru", "4e", 0, 0, 0.3291], ["O", "4f", 0.3176, 0.3176, 0], ["O", "8j", 0.2986, 0.2986, 0.3253]], "relaxed_in": "r²SCAN", "starting_structure": "a calculated one from the Open Quantum Materials Database"}, "values": {"anisotropy_constant_MJ_per_m3": -2.44, "anisotropy_energy_meV_per_magnetic_atom": -0.73, "easy_plane_at_right_angles_to": "c", "direction_is_clear_of_the_known_error": true, "orbital_moments_μB": {"spins along c": {"Ru": -0.013, "O2": -0.003}, "spins along a": {"Ru": -0.011, "O2": 0.003}}}, "ground_state": {"method": "r²SCAN", "program": "dft", "energy_above_hull_meV_per_atom": 0, "magnetic_order": "antiferromagnetic"}, "notes_on_the_results": {"notes": ["In the calculated order, spins are opposed in all of the Ru–Ru pairs at 3.08 Å and in all at 3.55 Å. The real crystal's pattern can be another.", "Spin–orbit coupling is added to the collinear state by second variation. In r²SCAN the spin moments within atomic spheres are Ru ±1.27, O2 ±0.10 μB. Without spin–orbit coupling, and on a rough k-mesh, the gap is about 0.2 eV.", "The spins lie in the plane at right angles to c. Along c they cost 0.73 meV per magnetic atom more, so K = −2.44 MJ/m³, to within about 0.07 from the k-points and their smearing.", "In meV per magnetic atom, the energy along a less that along c is made of −0.73 from spin–orbit coupling in second variation and +0.00 from the dipolar fields between the atoms (without a sample's shape). Half the change in each element's spin–orbit energy is Mg +0.00, Ru −0.70, O −0.03. That splits what two elements cause together equally between them, and would add up to the first part if second order were exact.", "Orbital moments are means over a site's atoms, projected on orthogonalised (Löwdin) atomic orbitals, in second variation, and positive where parallel to the atom's spin.", "The dipolar part is summed over the spin density of the run without spin–orbit coupling. It leaves out each atom's field on itself, taking an atom to be all the points that lie nearest to it.", "In its projected form, r²SCAN sees the spin density only along the direction that is being tested, so a tilt of the spins away from that direction has no exchange field. Symmetry lets the spins cant when they lie along some of these directions. The projected form leaves out the energy of that canting, which can exceed the whole anisotropy, and reverse its sign. Second variation in the multicollinear form, which includes canting but can also give an ion a false anisotropy, above all one of spin ½, would make the whole energy along a less that along c −0.97 meV per magnetic atom, in place of −0.73.", "The finest k-mesh has 576 points, with a smearing of 0.05 eV. The directions are compared by their free energies at that smearing. The PAW data and the cutoff, of 594 eV, are the defaults of the DFT code.", "The remaining notes are on the crystal's structure and ground state.", "Without a U, the gap in r²SCAN of a compound with moments on an open d shell can be several times too narrow.", "The ground state leaves out spin–orbit coupling, which is strong on Ru, and can change or remove the moments, and with them the order and any gap."]}, "run_times": {"this_property": ["r²SCAN single point (18 atoms, 72 k-points, spin-polarised): 17 s on 4 vCPUs (Intel Xeon).", "NumPy and SciPy, dipolar sum over the spin density: 9 s on 4 vCPUs (Intel Xeon).", "r²SCAN single point with force-theorem magnetic anisotropy, continued from the converged state, 2 runs (18 atoms, 72 k-points, 576-point k-mesh for the non-self-consistent bands, spin-polarised): 2.3 to 3.4 min each on 4 vCPUs (Intel Xeon).", "Together these used 25 vCPU-minutes."]}}